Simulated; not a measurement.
{"material": "amorphous Si₆₄C₂₀H₈N₈ at 2.433 g/cm³", "nominal_atomic_percent": {"C": 20.0, "H": 8.0, "N": 8.0, "Si": 64.0}, "how_its_cells_were_made": "Learned potentials (NEPs) cooled 6 melts of about 105 atoms (starting temperature 3200 to 3500 K) at 7.2 to 28 K/ps, at the stated density. Of several coolings of each, the amorphous one of lowest energy was annealed by the learned potential PET-MAD. The amorphous ones were 6 from the NEP fitted to PBEsol. VASP, in r²SCAN+rVV10 without spin, then relaxed each glass's atoms at 0 K. Springs hindered gas molecules from forming while it was hot. The density is an input. So fast a quench leaves far more dangling bonds than a real film has, and the composition may really crystallise or unmix.", "cell": "Number 3 of 6. One cell's values scatter about the glass's.", "atoms_in_the_cell": {"C": 21, "H": 8, "N": 8, "Si": 66}, "structure": {"method": "A learned potential's quench, last relaxed in r²SCAN+rVV10 by our DFT code.", "cubic_cell_side_angstrom": 11.496, "positions_angstrom": {"C": [[4.62, 10.36, 9.59], [2.69, 0.52, 8.01], [7.03, 9.35, 5.31], [6.39, 8.1, 2.53], [1.87, 3.54, 5.14], [9.24, 8.22, 7.04], [4.64, 4.81, 5.56], [9.03, 6.88, 9.55], [2.4, 3.45, 8.29], [6.51, 0.64, 11.18], [7.12, 6.39, 6.08], [3.5, 0.51, 0.68], [6.99, 5.09, 3.18], [7.96, 10.22, 9.41], [9.07, 7.6, 3.92], [2.45, 8.96, 7.77], [9.71, 0.8, 11.02], [5.89, 3.51, 0.45], [2.34, 3.06, 11.27], [8.25, 9.95, 0.96], [4.08, 3.48, 2.69]], "H": [[0.62, 1.64, 9.51], [0.14, 3.91, 9.73], [9.22, 2.73, 8.58], [11.05, 6.44, 5.49], [9.9, 1.02, 9.96], [9.81, 10.87, 6.68], [9.27, 9.52, 0.9], [0.23, 7.16, 3.34]], "N": [[4.76, 2.15, 6.92], [8.2, 7.03, 0.94], [4.52, 5.98, 1.84], [4.75, 10.74, 6.72], [4.65, 1.93, 9.73], [6.58, 8.3, 8.31], [4.45, 4.76, 9.8], [5.98, 8.6, 11.05]], "Si": [[8.03, 5.24, 9.28], [1.21, 0.99, 3.03], [8.15, 11.13, 11.05], [1.86, 1.41, 0.7], [1.13, 0.41, 7.26], [6.44, 10.67, 6.32], [1.53, 4.68, 0.41], [9.3, 2.44, 0.43], [4.26, 9.04, 10.98], [5.83, 4.95, 8.7], [8.08, 7.92, 5.58], [2.25, 7.65, 6.35], [7.46, 3.55, 10.78], [6.35, 9.62, 3.65], [1.3, 2.95, 9.69], [8.29, 1.7, 2.42], [2.43, 8.39, 9.63], [3.03, 5.13, 2.26], [4.27, 1.61, 2.25], [3.31, 0.63, 4.09], [10.61, 4.47, 0.82], [5.53, 4.53, 2.0], [11.21, 2.08, 6.46], [8.36, 5.16, 6.91], [1.52, 8.85, 1.84], [9.56, 6.62, 11.41], [0.41, 2.79, 4.31], [3.11, 5.11, 8.76], [11.46, 10.5, 2.4], [7.64, 0.11, 8.11], [10.6, 6.51, 4.06], [5.62, 3.63, 6.69], [6.24, 9.45, 9.55], [3.61, 2.03, 8.18], [5.98, 5.82, 4.69], [11.36, 0.02, 0.15], [6.55, 1.72, 9.6], [1.26, 3.84, 6.83], [10.41, 4.34, 3.21], [0.13, 7.86, 0.0], [2.77, 8.12, 3.85], [4.7, 0.34, 10.72], [7.82, 3.16, 5.95], [8.21, 3.68, 3.69], [8.33, 8.49, 8.64], [3.63, 10.46, 7.99], [9.72, 9.49, 3.85], [3.37, 4.1, 4.37], [7.81, 6.84, 2.66], [6.33, 1.76, 1.2], [7.09, 8.45, 0.86], [3.41, 10.19, 1.3], [0.7, 6.13, 7.53], [4.87, 7.17, 3.08], [4.85, 0.77, 5.83], [0.67, 9.71, 7.74], [9.95, 6.64, 7.8], [0.48, 9.74, 10.16], [5.96, 6.96, 7.44], [9.09, 1.82, 7.39], [1.39, 6.33, 9.95], [10.33, 9.52, 6.27], [3.93, 6.16, 6.75], [4.05, 10.05, 3.54], [8.11, 10.8, 2.67], [4.31, 3.38, 10.83]]}}, "density": {"method": "It's an input.", "g_per_cm3": 2.43}, "pressure": {"method": "The static pressure at that density, in r²SCAN+rVV10 by our DFT code.", "known_error": "It was within 1.5 GPa of VASP's in 19 films. It depends on the quench, and isn't a prediction of a deposited film's stress.", "gpa": -1.8}, "thermal_conductivity": {"method": "Calculated by the harmonic theory of Allen and Feldman, in r²SCAN+rVV10 without spin, by our plane-wave PAW DFT code. That relaxed the cell's atoms again at its volume, to 0.003 eV/Å, and found its force constants by perturbation theory, at 500 eV and the k-point (¼, ¼, ¼). They were interpolated to 4×4×4 wavevectors, with the long-ranged forces of the Born charges. A mode's diffusivity sums its couplings to the others by the heat flux, and we gave that sum's delta function a Gaussian's standard deviation of 1.4 meV, which is four spacings of the lower half of the modes. The modes have Bose–Einstein statistics, and the structure is frozen at every temperature. Anharmonicity, the long free paths of sound waves, any electrons' heat and a film's interfaces are left out.", "known_error": "It failed its check, and can read far too low. For 17 films of silicon nitride, silicon and carbon at room temperature, it gave a median 0.7 of the measured value, and 0.4 to 1.0 for eight in ten. It told them apart no better than one constant does. Hydrogenated silicon came out at a third of the measured value, and a bulk diamond-like carbon at under a tenth. Three carbon films read 0.8 to 1.5 at room temperature, and 0.4 to 0.9 at 100 K.", "cautions": ["Some of these results are doubtful; see the notes after them."], "at_300_k_w_per_m_k": 0.824, "along_x_y_and_z_at_300_k_w_per_m_k": [0.745, 0.83, 0.896], "by_temperature_w_per_m_k": {"100 K": 0.421, "150 K": 0.597, "200 K": 0.707, "250 K": 0.777, "300 K": 0.824, "400 K": 0.878, "500 K": 0.906, "600 K": 0.923}, "notes_on_the_results": {"cautions": ["In this cell, halving or doubling the Gaussian changes the value at 100 K by 19%."]}}, "dielectric_response": {"method": "Perturbation theory in r²SCAN+rVV10 by our DFT code, on a shifted 2×2×2 mesh, with the ions' part from the harmonic modes at Γ. One soft mode can dominate that part in a cell.", "known_error": "These weren't checked against measurements, and defect levels in a quenched cell's gap can inflate them. In 16 cells the electronic constant was a median 7% above that of a method in VASP, and the static one 11%.", "electronic_dielectric_constant": 12.6, "static_dielectric_constant": 16.0, "mean_born_charges_e": {"C": -2.93, "H": -0.53, "N": -3.14, "Si": 1.38}}, "run_times": ["r²SCAN+rVV10 relaxation, perturbation theory with a field and Allen–Feldman sums in our DFT code (103 atoms): 762 s on 16 vCPUs (AMD EPYC)."]}